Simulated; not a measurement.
{"formula": "ZnMnO2", "space_group": "Pna2_1", "property": "band gap", "method": {"name": "HSE06, without phonons or spin–orbit coupling", "program": "dft", "known_error": "In our tests on eight chalcogenides of divalent manganese, HSE06 missed the measured gap by 0.3 eV on average, and was about 1 eV too narrow in the one oxide."}, "notes": ["Coordinates of k are in the reciprocal axes of the conventional cell.", "The remaining notes are on the crystal's structure and ground state.", "r²SCAN+U can choose the wrong magnetic order, or give one to a crystal that really has none."], "values": {"band_gap_eV": 2.21, "gap_type": "indirect, but nearly direct", "valence_top_at": "zone-boundary point k = (0.5, 0, 0)", "conduction_bottom_at": "Γ", "least_direct_gap_eV": 2.22, "least_direct_gap_at": "Γ", "sizes_of_the_largest_moments_within_atomic_spheres_μB": {"Mn": 4.05}}, "structure": {"cell": {"a": 5.697, "b": 6.635, "c": 5.319}, "sites": [["Zn", "4a", 0.0792, 0.1253, 0], ["Mn", "4a", 0.0839, 0.6244, 0.0004], ["O", "4a", 0.0765, 0.1184, 0.6285], ["O", "4a", 0.0907, 0.6318, 0.613]], "relaxed_in": "r²SCAN+U (U = 1.7 eV on Mn)", "starting_structure": "a calculated one from the Alexandria database"}, "ground_state": {"method": "r²SCAN+U", "program": "dft", "energy_above_hull_meV_per_atom": 9, "band_gap_eV": 1.21, "magnetic_order": "antiferromagnetic"}, "run_times": {"this_property": ["HSE06 single point with band energies (16 atoms, 36 k-points, bands at 7 k-points, spin-polarised): 83 s on 16 vCPUs (AMD EPYC)."]}}